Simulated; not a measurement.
{"formula": "Cs2Au2Se3", "space_group": "C2/c", "property": "electric field gradients and quadrupole couplings", "method": {"name": "r²SCAN+rVV10", "program": "dft", "known_error": "These runs use's own PAW data, which differ from the ground state's."}, "notes": ["The gradients are for atoms at rest. Vzz is the tensor's principal value of largest size. A coupling is the size of eQVzz/h, for the isotope's tabulated quadrupole moment Q (Stone, IAEA, INDC(NDS)-0833, 2021). A site's number counts its element's sites in the structure's order.", "Spin–orbit coupling is left out, which can move the gradients at and beside Au. In our tests it moved some heavy elements' by next to nothing, and Bi's in Bi₂Se₃ by over half.", "The remaining notes are on the crystal's structure and ground state.", "The gap in r²SCAN+rVV10 is typically 20 to 30% too narrow, by our tests."], "structure": {"cell": {"a": 9.66, "b": 13.333, "c": 7.178, "beta": 89.56}, "sites": [["Cs", "8f", 0.2282, 0.3929, 0.1353], ["Au", "8f", 0.0664, 0.2021, 0.4566], ["Se", "4e", 0, 0.0675, 0.25], ["Se", "8f", 0.1107, 0.3413, 0.6654]], "relaxed_in": "r²SCAN+rVV10", "starting_structure": "a measured one from the Crystallography Open Database"}, "values": {"sites": {"Cs": {"Vzz_1e21_V_per_m2": 3.14, "asymmetry": 0.42, "isotope": "133Cs", "quadrupole_coupling_size_MHz": 0.26, "highest_NQR_line_MHz": 0.055}, "Au": {"Vzz_1e21_V_per_m2": -51.1, "asymmetry": 0.07, "Vzz_axis": "towards a neighbouring Se", "isotope": "197Au", "quadrupole_coupling_size_MHz": 675, "highest_NQR_line_MHz": 338}, "Se1": {"Vzz_1e21_V_per_m2": -25.3, "asymmetry": 0.06}, "Se2": {"Vzz_1e21_V_per_m2": 49.0, "asymmetry": 0.72}}}, "ground_state": {"method": "r²SCAN+rVV10", "program": "dft", "energy_above_hull_meV_per_atom": 10, "magnetic_order": "none"}, "notes_on_the_results": {"notes": ["Among the atoms of Au, Vzz lies along 2 different directions.", "By Löwdin's projections in the DFT code, Au's d orbitals hold 9.66 electrons, and dxy + dx²−y² − (dxz + dyz)/2 − dz² is +0.22, with z along the axis of Vzz. These counts move charge from anions to cations, so they compare only between sites with like neighbours, and to about 0.03 electron. A positive imbalance makes Vzz more positive, but uneven p orbitals, which aren't counted, often outweigh it.", "The gradient at Au is less sure than the known error says. Those of linear gold(I) were 11 to 38% too small, and those of square-planar gold(III) up to 1.9 mm/s off, most of all where the measured one is near zero."]}, "run_times": {"this_property": ["r²SCAN+rVV10 single point with electric field gradients (14 atoms, 90 k-points): 66 s on 4 vCPUs (Intel Xeon).", "r²SCAN+rVV10 single point (14 atoms, 90 k-points): 32 s on 16 vCPUs (AMD EPYC).", "Together these used 13 vCPU-minutes."]}}